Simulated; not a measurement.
{"formula": "La5ON4", "space_group": "Immm", "property": "Bader charges", "method": {"name": "r²SCAN, with Bader's analysis of the density", "program": "our DFT code", "known_error": "In our tests on over 100 crystals, our DFT code's and VASP's mean charges of an element differed by 0.01 e in the median, and by about 0.3 e at most, in perchlorates, where our DFT code's match a calculation with all the electrons."}, "notes": ["Sites are numbered by element in the order of the structure's list, and are given only where an element's atoms differ by 0.05 e or more.", "A Bader charge is not an oxidation state: in a salt it's usually smaller, and in an alloy it also counts how the atoms share the space.", "Our own script averages the atoms' charges, and gives any maximum of the density on a bond between two like atoms of a non-metal or metalloid to those atoms.", "Electrons between the atoms, as in an electride, count as an atom's unless the density has a maximum there."], "values": {"mean_charges_e": {"La": 1.76, "O": -1.45, "N": -1.83}, "charges_of_unlike_sites_e": {"La1": 1.79, "La2": 1.73, "La3": 1.77}, "mean_basin_volumes_Å3": {"La": 20.2, "O": 14.9, "N": 16.8}}, "structure": {"cell": {"a": 3.726, "b": 5.265, "c": 18.659}, "sites": [["La", "2a", 0, 0, 0], ["La", "4i", 0, 0, 0.1998], ["La", "4i", 0, 0, 0.3973], ["O", "2d", 0.5, 0, 0.5], ["N", "4j", 0.5, 0, 0.0979], ["N", "4j", 0.5, 0, 0.3045]], "relaxed_in": "r²SCAN", "starting_structure": "a calculated one from the Alexandria database"}, "ground_state": {"method": "r²SCAN", "program": "our DFT code", "energy_above_hull_meV_per_atom": 2, "magnetic_order": "none"}, "run_times": {"this_property": ["Our DFT code, r²SCAN single point with Bader charges (10 atoms, 480 k-points): 32 s on 4 vCPUs (AMD EPYC)."]}}